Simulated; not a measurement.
{"material": "anatase TiO₂ with 1 Ce for Ti in 16 formula units, stress-free", "wanted": "its permittivity, soft modes and gap, as a capacitor's dielectric", "series": ["anatase TiO₂ with 1 M for Ti in 16 formula units, stress-free: M changes", "anatase TiO₂ with n times 1 Ce for Ti, in the lowest arrangement found, stress-free: the share changes", "anatase TiO₂ with n times 1 Ce for Ti, with its cations in a quasi-random order, stress-free: the share changes"], "method": "Plane-wave PAW DFT in VASP 6.6.1 (a patched build, r10), at 0 K and without spin, in a neutral periodic cell, Ti₁₅CeO₃₂. It has a cutoff of 600 eV, mostly the GW potentials, a correction for Pulay stress, and 4 k-points, moved a quarter of a step off Γ. The learned potential PET-MAD searched for distortions from 34 shaken starts, and PBEsol relaxed its lowest minimum. Each functional relaxed the atoms and the lattice itself, and went on downhill wherever a vibration at Γ was unstable, alone or with a strain, whose stiffness was taken from the learned potential. So only distortions with this cell's period were tried. Force constants are by central differences: along all 141 directions in PBEsol, and along the soft and polar ones (27 in r²SCAN+rVV10 and 28 in the LDA) in the others, with PBEsol's between the rest. Optical permittivities and Born charges are by perturbation theory, which VASP doesn't have for meta-GGAs. So each permittivity that is labelled r²SCAN+rVV10 has that functional's structure and forces, but PBEsol's optical part and Born charges on that structure. For fields of 1 MV/cm, the atoms are relaxed at fixed strain under the field's forces on their zero-field Born charges, with the symmetry that the field leaves. Gaps are on a finer mesh through Γ. A hybrid's is for the r²SCAN+rVV10 structure, as PBEsol's gap there plus the hybrid's change from it on a coarse mesh. The dielectric-dependent hybrid is PBE0 with its share of exact exchange set to 1 over PBEsol's mean optical permittivity there.", "definitions": "Permittivities are relative and at fixed strain, for one domain with classical ions at 0 K, and have no part from moving walls, hopping defects or carriers. a, b and c are the conventional axes of the ideal anatase structure, as this cell deforms them. Where it shears them, values along a, b and c are along the three perpendicular directions that lie nearest to them. A mean is a third of the trace. A numerical range is for every force constant being 0.1 eV/Å² stiffer or softer, and a permittivity is given as over a value where a direction that carries a dipole is too flat to resolve. The permittivity between two fields is the change in electric displacement over the change in field, each applied to the relaxed cell. An axis's soft mode is the lowest transverse vibration that gives at least a tenth of the ions' permittivity along it, or else the one that gives most. Where several give about a tenth, a slight change in the forces can change which that is. A negative frequency is an imaginary one. A polar distortion is one that allows a polarisation which the ions on their ideal sites wouldn't, and may be only a dopant's off-centring. Shifts are from the nearest ideal sites, less the anions' mean shift. Their polarisation has no part from the electrons, and includes that of the atoms that move around a dopant or vacancy, which isn't ferroelectricity. Space groups hold within 0.012 Å, and coordinations are Hoppe's effective ones. A cell's framework is the bonds of the cations on Ti's sites, up to 1.3 times each one's mean length. The cell counts as its phase while it keeps most of the ideal framework's bonds, gains few others, and keeps roughly its shape, so it may be tilted, distorted, or rebuilt around a dopant.", "known_errors": ["Against measurements, where the first method is judged by marks that were set beforehand. In these checks alone, a cell with any polar distortion counts as having a 1/ε of 0, since none of the measured crystals is ferroelectric.", "1/ε of rutile, anatase, SnO₂ and GeO₂ at room temperature, in r²SCAN+rVV10, PBEsol and the LDA: 7 values are off by a mean 27%, 31% and 21%, or with signs −23%, −31% and −19% (mark 20%). That misses.", "1/ε of rutile, titanates and BaZrO₃ under 50 K, in r²SCAN+rVV10, PBEsol and the LDA: 6 values are off by a mean 32%, 49% and 31%, or with signs −27%, −49% and −2.7% (mark 20%). That misses.", "1/ε between undoped oxides or their axes, in r²SCAN+rVV10, PBEsol and the LDA: 20 changes are off by 23%, 24% and 26% of their mean size (mark 50%); the sign is right in 20, 20 and 20 of 20 (mark 80%). That passes. Scored again afterwards, with each polar cell's own permittivity: 20 changes are off by 24%, 26% and 26% of their mean size; the sign is right in 20, 19 and 20 of 20.", "1/ε with doping or alloying, in rutile, perovskites and MgO, where Al in rutile has only a sign, in r²SCAN+rVV10, PBEsol and the LDA: 7 changes are off by 132%, 122% and 136% of their mean size (mark 50%); the sign is right in 8, 5 and 7 of 10 (mark 80%). That misses. Scored again afterwards, with each polar cell's own permittivity: 7 changes are off by 62%, 72% and 63% of their mean size; the sign is right in 8, 6 and 7 of 10.", "SrTiO₃'s permittivity between ±1 MV/cm at room temperature, from a fit that is probably extrapolated, and which of two directions in rutile a field lowers more, in r²SCAN+rVV10, PBEsol and the LDA: 1 value is off by 39%, 54% and 17%, or with signs 39%, 54% and 17% (mark 30%); the sign is right in 1, 1 and 1 of 1 (mark 100%). That misses.", "Undoped oxides' soft modes at room temperature, in r²SCAN+rVV10, PBEsol and the LDA: 11 values are off by a mean 17%, 27% and 15%, or with signs −14%, −27% and −9% (mark 15%). That misses.", "Undoped oxides' lattice constants at room temperature, in r²SCAN+rVV10, PBEsol and the LDA: 12 values are off by a mean 0.2%, 0.3% and 1.2%, or with signs −0.2%, −0.3% and −1.2% (mark 0.5%). That passes.", "Undoped oxides' optical permittivity, which for the first method is PBEsol's on its structure, in r²SCAN+rVV10, PBEsol and the LDA: 7 values are off by a mean 15%, 16% and 15%, or with signs 15%, 16% and 15% (mark 10%). That misses.", "Undoped oxides' gaps, mostly optical ones, in HSE06, the dielectric-dependent hybrid, r²SCAN+rVV10, PBEsol and the LDA: 18 values are off by a mean 8%, 6%, 29%, 42% and 40%, or with signs −2.6%, 3.0%, −29%, −42% and −40% (mark 10%); 11 changes are off by 38%, 20%, 38%, 48% and 43% of their mean size (mark 50%); the sign is right in 10, 11, 10, 9 and 10 of 11 (mark 80%). That passes.", "A ferroelectric cell's permittivity is that of one frozen domain. So a dopant or strain that makes it more polar can lower it here, and yet raise it at room temperature, by bringing the Curie point nearer. No such permittivity has a check against measurements.", "A finer k-mesh moved a soft mode's force constant by up to 0.1 eV/Å² in rutile, anatase and SrTiO₃, which is about 3% of a permittivity of 100, and 30% of one of 1,000. Equivalent axes can differ by as much. Four cases were repeated whole on finer meshes, which moved their gaps by under 1%.", "In the first 63 repeats in Quantum ESPRESSO, with other potentials, PBEsol's 1/ε differed by a median 3%. Soft crystals differed more: KTaO₃'s permittivity was about 330 here and 2,500 there, and BaO's 109 and 75.", "A doped cell is one arrangement, and not an average over them. So the arrangement, and the cell's shape, can decide the sign of a change, and of a trend with the share.", "The learned potential slightly favours polar forms. Of the first 135 cells that were searched again from another seed, two ended lower, by 1 and 4 meV per formula unit. "], "doubts": ["Some of these results are doubtful; see the notes after them."], "static_permittivity_along_a_b_c": {"r²SCAN+rVV10": [76.0, 76.0, 32.2], "PBEsol": [78.8, 78.8, 34.4], "LDA": [96.2, 96.2, 28.5]}, "mean_static_permittivity": {"r²SCAN+rVV10": 61.4, "PBEsol": 64.0, "LDA": 73.6}, "principal_static_permittivities": {"r²SCAN+rVV10": [30.3, 73.9, 79.9], "PBEsol": [32.3, 76.9, 82.8], "LDA": [28.5, 95.9, 96.5]}, "optical_permittivity_along_a_b_c": {"PBEsol on the r²SCAN+rVV10 structure": [6.8, 6.8, 6.23], "PBEsol": [6.78, 6.78, 6.22], "LDA": [6.85, 6.85, 6.25]}, "along b (the most polarisable axis in PBEsol)": {"static_permittivity's_numerical_range": {"r²SCAN+rVV10": [72.8, 80.4], "PBEsol": [75.8, 82.9], "LDA": [83.9, 153]}, "permittivity_between_fields_of_±1_MV_per_cm": {"r²SCAN+rVV10": 80.0, "PBEsol": 86.6, "LDA": 71.2}, "polarisation_gained_in_each_field_uC_per_cm2": {"r²SCAN+rVV10": [5.62, 8.36], "PBEsol": [6.04, 9.11], "LDA": [6.1, 6.33]}, "energy_stored_in_each_field_J_per_cm3": {"r²SCAN+rVV10": [2.71, 2.96], "PBEsol": [2.94, 3.15], "LDA": [2.77, 2.85]}}, "soft_mode_along_a_b_c_per_cm": {"r²SCAN+rVV10": [230, 230, 276], "PBEsol": [220, 220, 266], "LDA": [39, 39, 278]}, "its_share_of_the_ions'_permittivity": {"r²SCAN+rVV10": [0.24, 0.24, 0.17], "PBEsol": [0.23, 0.23, 0.18], "LDA": [0.17, 0.17, 0.24]}, "the_cell's_lowest_and_highest_optical_vibration_per_cm": {"PBEsol": [52, 818]}, "gap_eV": {"r²SCAN+rVV10": 2.5, "PBEsol": 2.11, "LDA": 2.07, "HSE06": 3.64, "dielectric-dependent hybrid": 3.46}, "dielectric-dependent_hybrid's_share_of_exact_exchange": 0.151, "space_group": {"r²SCAN+rVV10": "C2, with a polar distortion", "PBEsol": "C2, with a polar distortion", "LDA": "C2, barely polar"}, "a_b_c_A": {"r²SCAN+rVV10": [3.803, 3.803, 9.711], "PBEsol": [3.798, 3.798, 9.727], "LDA": [3.768, 3.768, 9.641]}, "angles_deg": {"r²SCAN+rVV10": [89.9, 89.9, 90.0], "PBEsol": [89.9, 89.9, 90.0], "LDA": [90.0, 90.0, 90.0]}, "volume_per_formula_unit_A3": {"r²SCAN+rVV10": 35.11, "PBEsol": 35.07, "LDA": 34.23}, "mean_polar_shift_of_Ti_along_a_b_c_A": {"r²SCAN+rVV10": [-0.005, 0.005, 0.0], "PBEsol": [-0.005, 0.005, 0.0], "LDA": [-0.001, 0.001, 0.0]}, "polarisation_of_the_ions'_shifts_by_formal_charges_uC_per_cm2": {"r²SCAN+rVV10": 1.2, "PBEsol": 1.3, "LDA": 0.2}, "what_explains_them_in_r²SCAN+rVV10": {"by_element": {"Ti": {"mean_bond_A": 1.948, "shortest_bond_A": 1.846, "coordination": 5.9, "largest_shift_A": 0.18, "mean_PBEsol_born_charge_along_a_b_c_e": [6.47, 6.47, 5.64]}, "Ce": {"mean_bond_A": 2.164, "shortest_bond_A": 2.135, "coordination": 5.9, "largest_shift_A": 0.01, "mean_PBEsol_born_charge_along_a_b_c_e": [5.94, 5.94, 6.05]}, "O": {"largest_shift_A": 0.24, "mean_PBEsol_born_charge_along_a_b_c_e": [-3.22, -3.22, -2.83]}}, "framework's_bonds": {"ideal": 96, "lost": 0, "new": 0}, "valence_edge": {"over_the_mean_potential_at_the_oxygen_cores_eV": 122.35, "elements'_shares": {"O": 0.95}}, "conduction_edge": {"over_the_mean_potential_at_the_oxygen_cores_eV": 124.85, "elements'_shares": {"Ti": 0.88, "Ce": 0.1}}}, "changes": {"from": "anatase TiO₂, stress-free", "1000 over the mean static permittivity": {"r²SCAN+rVV10": -4.7, "PBEsol": -3.7, "LDA": -8.8, "methods_agree_on_the_sign": "yes"}, "the permittivity between fields of ±1 MV/cm along the most polarisable axis": {"r²SCAN+rVV10": 22.7, "PBEsol": 24.0, "LDA": 18.1, "methods_agree_on_the_sign": "yes"}, "the gap, in eV": {"r²SCAN+rVV10": -0.05, "PBEsol": -0.03, "LDA": -0.04, "HSE06": -0.05, "dielectric-dependent hybrid": -0.04, "methods_agree_on_the_sign": "yes"}}, "r²SCAN+rVV10_structure": {"cell_A": [[7.606, 0.0, 0.006], [0.0, 7.606, 0.006], [0.008, 0.008, 9.711]], "fractional_positions": {"Ti": "0.9878 0.9998 0.0155; 0.2502 0.2622 0.4845; 0.9983 0.2517 0.2500; 0.9992 0.4996 0.9997; 0.2503 0.7507 0.4835; 0.9979 0.7451 0.2496; 0.2503 0.5007 0.7483; 0.4993 0.9997 0.0165; 0.7504 0.2508 0.5003; 0.5049 0.2521 0.2504; 0.7493 0.9997 0.7517; 0.5005 0.4996 0.9998; 0.7504 0.7495 0.5002; 0.5052 0.7448 0.2500; 0.7502 0.4998 0.7500", "Ce": "0.2496 0.0004 0.7500", "O": "0.9958 0.9995 0.2141; 0.2512 0.2701 0.6888; 0.9974 0.2504 0.4537; 0.2506 0.9998 0.9811; 0.2502 0.9994 0.5189; 0.9996 0.2526 0.0463; 0.2505 0.2542 0.2859; 0.9799 0.9988 0.8112; 0.9979 0.4993 0.2072; 0.2512 0.7311 0.6879; 0.9972 0.7494 0.4532; 0.2501 0.5006 0.9527; 0.2494 0.5011 0.5211; 0.9988 0.7468 0.0463; 0.2505 0.7463 0.2854; 0.9997 0.4999 0.7943; 0.5037 0.9995 0.2146; 0.7501 0.2503 0.7057; 0.5032 0.2512 0.4537; 0.7489 0.0006 0.9789; 0.7494 0.9999 0.5473; 0.5006 0.2528 0.0468; 0.7507 0.2521 0.2928; 0.5189 0.9988 0.8121; 0.5034 0.4993 0.2076; 0.7501 0.7489 0.7055; 0.5035 0.7486 0.4533; 0.7502 0.4995 0.9558; 0.7505 0.4998 0.5442; 0.5014 0.7465 0.0467; 0.7507 0.7466 0.2924; 0.5011 0.4999 0.7945"}}, "notes_on_the_results": {"doubts": ["In the LDA a vibration that carries a dipole is so soft that the static permittivity along b (the most polarisable axis in PBEsol) is uncertain by more than 20%.", "In r²SCAN+rVV10 and PBEsol a field of 1 MV/cm seems to switch the cell to another polarisation or form, which may even lie slightly lower, so the permittivity between the fields includes that jump, and may not be reversible.", "In r²SCAN+rVV10 and PBEsol the cell is polar, so its permittivity may be a frozen ferroelectric's, and far from that at room temperature."]}, "run_times": ["a search with the learned potential PET-MAD (48 atoms): 100 s on 16 vCPUs (Intel Xeon).", "PBEsol relaxation in VASP, 2 runs (48 atoms): 304 to 443 s each on 32 vCPUs (AMD EPYC, Intel Xeon).", "PBEsol forces on displaced atoms in VASP, 6 runs (48 atoms): 1,584 to 2,978 s each on 32 vCPUs (AMD EPYC, Intel Xeon).", "r²SCAN+rVV10 relaxation in VASP (48 atoms): 1,795 s on 32 vCPUs (AMD EPYC).", "PBEsol permittivity and Born charges by perturbation theory in VASP, 2 runs (48 atoms): 2,455 to 2,458 s each on 32 vCPUs (AMD EPYC).", "r²SCAN+rVV10 forces on displaced atoms in VASP, 7 runs (48 atoms): 1,025 to 2,307 s each on 32 vCPUs (AMD EPYC, Intel Xeon).", "r²SCAN+rVV10 relaxation under constant forces in VASP, 5 runs (48 atoms): 1,022 to 1,986 s each on 32 vCPUs (AMD EPYC, Intel Xeon).", "r²SCAN+rVV10 levels on a fine mesh in VASP (48 atoms): 2,099 s on 32 vCPUs (AMD EPYC).", "PBEsol relaxation under constant forces in VASP, 2 runs (48 atoms): 628 to 762 s each on 32 vCPUs (AMD EPYC).", "PBEsol levels on a fine mesh in VASP, 2 runs (48 atoms): 982 to 1,518 s each on 32 vCPUs (AMD EPYC, Intel Xeon).", "LDA relaxation in VASP (48 atoms): 615 s on 32 vCPUs (Intel Xeon).", "LDA forces on displaced atoms in VASP, 4 runs (48 atoms): 487 to 2,386 s each on 32 vCPUs (AMD EPYC).", "LDA permittivity and Born charges by perturbation theory in VASP (48 atoms): 2,097 s on 32 vCPUs (AMD EPYC).", "LDA relaxation under constant forces in VASP, 2 runs (48 atoms): 732 to 909 s each on 32 vCPUs (AMD EPYC).", "LDA levels on a fine mesh in VASP (48 atoms): 1,847 s on 32 vCPUs (AMD EPYC).", "HSE06 single point in VASP (48 atoms): 1,722 s on 32 vCPUs (AMD EPYC).", "dielectric-dependent hybrid single point in VASP (48 atoms): 1,522 s on 32 vCPUs (AMD EPYC)."]}